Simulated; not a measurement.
{"formula": "Fe2CoPtN", "space_group": "P4/mmm", "property": "optical response and colour of a metal", "method": {"name": "r²SCAN", "program": "dft", "known_error": "In our tests on 21 metals, its reflectance near 633 nm missed the measured one by 4 percentage points in the median, but by 19 to 28 in copper, TiN and AuAl₂, and in an earlier test by 38 in VN."}, "notes": ["The spectrum is that of independent particles, without local fields or spin–orbit coupling. The free electrons' damping isn't calculated, but taken as 0.1 eV. The transitions between bands are smeared by 0.1 eV, and their lifetimes, which would smooth peaks and dips, are left out.", "A reflectance is a flat surface's at normal incidence, and the colour is that of its mirror reflection in daylight. They and ε are means over polarisations. The film is free-standing and has that mean ε, and the sunlight is AM1.5G. The sphere is far smaller than the wavelength, and a value for a range is a mean over photon energy.", "These are the figures of the magnetic order that is given, and can change much with that order. The plasma energy and colour can be far off if the moments are false.", "The lowest plasmon is taken as the first energy at which ε₁ rises through zero with an ε₂ under 2, or under 5 if that zero is sharp. The strongest peak of energy loss can lie far higher. Over 8 eV ε₁ often grazes zero, so the plasmon can be many eV wide, and another zero could have counted. Its energy hasn't been tested against measurement.", "The remaining notes are on the crystal's structure and ground state.", "r²SCAN can give a metal moments that are too large, or that the real one lacks, and can choose the wrong order."], "structure": {"cell": {"a": 3.873, "c": 3.755}, "sites": [["Fe", "2e", 0, 0.5, 0.5], ["Co", "1a", 0, 0, 0], ["Pt", "1c", 0.5, 0.5, 0], ["N", "1b", 0, 0, 0.5]], "relaxed_in": "r²SCAN", "starting_structure": "a calculated one from the Alexandria database"}, "values": {"unscreened_plasma_energy_of_free_electrons_eV": 3.52, "least_unscreened_plasma_energy_over_polarisations_eV": 3.36, "polarisation_of_plasmon_and_onset": "none, as they are those of the mean ε", "lowest_plasmon_eV": 19.75, "interband_onset_eV": null, "reflectance_percent": {"450 nm": 51, "550 nm": 49, "633 nm": 55, "650 nm": 55}, "permittivity_at_633_nm": {"ε1": 2.1, "ε2": 23}, "interband_ε2": {"0.5 eV": 42, "0.75 eV": 30, "1 eV": 30, "1.25 eV": 31, "1.5 eV": 26, "2 eV": 22, "3 eV": 15, "5 eV": 12}, "colour_CIELAB": {"L*": 77, "a*": 2, "b*": 0, "C*": 2}, "sunlight_absorbed_by_an_opaque_piece_percent": 45, "daylight_through_a_10_nm_film_percent": 23, "width_of_hyperbolic_range_eV": 0.0, "absorption_of_a_small_sphere_in_water_um2_per_um3": {"400 to 700 nm": 13, "700 to 1350 nm": 4.6}, "mean_interband_ε2_from_800_to_2500_nm": 31}, "ground_state": {"method": "r²SCAN", "program": "dft", "energy_above_hull_meV_per_atom": 22, "magnetic_order": "ferromagnetic"}, "notes_on_the_results": {"notes": ["The free electrons' plasma energy is 3.52 eV (3.6 across c and 3.4 along c). The mean ε₁ first rises through zero at 0.70 eV, but with an ε₂ of 34 that is too damped to count as a plasmon. The lowest zero that is sharp, or has little loss, is the plasmon at 19.75 eV.", "The mean ε₂ of the transitions between bands is already over 1 at 0.3 eV, the lowest energy that is looked at, so no onset is given. A clear window, in which it stays under 1 just above the plasmon, is looked for only where the plasmon lies under 5 eV.", "At 633 nm, depending on the polarisation, it reflects 54% across c and 56% along c, a contrast of 3 points by the unrounded values.", "The absorption of a small sphere of it in water has no strong, clear peak between 0.5 and 5 eV, but rises to 44 μm² per μm³ by 5 eV. The sphere's plasmon needs ε₁ near −3.5 and a small ε₂.", "From 3.58 eV to 4.05 eV, ε₁ is negative for one polarisation and positive for another, and that is the widest of several such stretches. But to count as hyperbolic it has to be larger in size than ε₂ in both, and no such range is 0.05 eV wide. Within that stretch it comes nearest at 3.80 eV, where ε is 1.9 + 12i across c and −1.2 + 12i along c."]}, "run_times": {"this_property": ["r²SCAN single point with independent-particle optics (5 atoms, 1,458 k-points, 81 bands, k·p interpolation between the k-points, spin-polarised): 1.7 min on 4 vCPUs (AMD EPYC)."]}}